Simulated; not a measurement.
{"material": "A free film of polar orthorhombic (Pca2₁) Hf0.5Zr0.5O2 with (101) faces, 4 layers of cations thick, at its crystal's own lattice, with 1 × (F⁻ added on the polarisation's positive face and O replaced by F on its negative one) in the cell", "series": ["A free film of polar orthorhombic (Pca2₁) Hf0.5Zr0.5O2 with (101) faces, at its crystal's own lattice, with 1 × (F⁻ added on the polarisation's positive face and O replaced by F on its negative one) in the cell. What changes is the thickness.", "A free film of polar orthorhombic (Pca2₁) Hf0.5Zr0.5O2 with (101) faces, 4 layers of cations thick, at its crystal's own lattice. What changes is what cancels the polarisation's bound charge.", "A free film of a compound in the phase polar orthorhombic (Pca2₁) with (101) faces, 4 layers of cations thick, at its crystal's own lattice, with 1 × (F⁻ added on the polarisation's positive face and O replaced by F on its negative one) in the cell. What changes is the compound."], "method": "Plane-wave PAW DFT in VASP 6.6.1, with static nuclei and a 600 eV cutoff, on a neutral periodic film of Zr4Hf4O15F2 with 14 Å of vacuum and a dipole correction. It was cut from the crystal's r²SCAN+rVV10 structure (indexed on a cell of 5.248, 5.039 and 5.061 Å at 90.0°, 90.2° and 90.0°), with a face of 5.039 × 7.304 Å at 90.0°. Hf and Zr fill alternate planes, which cross the film. Energies are on a 2×1 k-mesh that is shifted off Γ. Levels are on a 2×2 one with Γ, which can miss a band's edge, and so are HSE06's energies, as differences from r²SCAN+rVV10's. One-shot HSE06 is HSE06's energy and levels on r²SCAN+rVV10's orbitals, without self-consistency. There is no vibrational energy, substrate or electrode. The learned potential PET-MAD, with an electrostatic term of ours, relaxed 768 arrangements of a face on 1 cut of the crystal, with the inside held, and then 44 whole films. With its steps, r²SCAN+rVV10 relaxed 3 structures, and this is the lowest that keeps the phase. The others ended +0.02 and +0.15 eV from it. No larger cell was searched, and no other phase unless the film fell into it. Every atom was free, with no symmetry. The other functionals' values are single points on that structure and on its crystal's. By our own marks, a film keeps its phase if at most a twentieth of its middle layers' bonds break, as few are new, and as vectors they lie within 0.35 Å of the crystal's on average. A bond that moves by over 1.2 Å counts as broken.", "known_errors": ["We have no measured energy for this sort of ending.", "The crystals' ionisation energies in HSE06, one-shot or self-consistent, against 9 from photoemission on oxides and GaN: 7% off on average (our mark is 10%), and 3 are too large in size; the changes between them are 71% off (mark 50%), and 24 of 27 go the right way. This missed our marks.", "A search with twice the effort, from another seed, found a lower form, by over 0.02 J/m², in 3 of 34 films with an ending or moved ions that keep their phase. The largest gain was 0.09 J/m², or 8% of their mean surface energy.", "The records give the forms so found, but a film with no such start may have missed as much.", "In PBEsol, Quantum ESPRESSO's energies for each area differ from VASP's by 1.1% on average, in 82 of our bare films.", "On average over the 306 of our bare Hf0.5Zr0.5O2 films that had both, one-shot HSE06 differs from self-consistent HSE06 by 0.2% in the energy for each area, +0.05 eV (+0.6%) in the ionisation energy and +0.13 eV (+2.4%) in the gap."], "doubts": ["Some of these results are doubtful; see the notes after them."], "thickness_at_the_crystal's_density_nm": 0.73, "r²SCAN+rVV10_phase": "Of the 31 bonds that its middle has as cut, it has broken 0, and it has made 0 new. As vectors they lie 0.19 Å from the crystal's. The coordination there is 6.8. So it keeps its phase.", "energies": {"about": "The film's energy over that of its crystal and the gases, for the area of its two faces, so it's their mean. The cell takes up 2 HF and gives off 1 H2O, as free molecules at 0 K.", "surface_energy_J_per_m2": {"r²SCAN+rVV10": 1.257, "r²SCAN": 1.025, "PBEsol": 0.968, "LDA": 1.172, "one-shot HSE06": 0.922, "HSE06": 0.918, "spread_as_percent_of_the_main_value": 27}, "the_compound's_usual_phase": "monoclinic (P2₁/c)", "the_film's_energy_over_that_phase's_crystal_and_the_gases_meV_per_cation": {"r²SCAN+rVV10": 760.6, "r²SCAN": 643.4, "PBEsol": 611.3, "LDA": 716.4, "one-shot HSE06": 595.7, "HSE06": 593.9}, "its_own_crystal's_part_of_that_meV_per_cation": {"r²SCAN+rVV10": 38.7, "r²SCAN": 54.6, "PBEsol": 55.2, "LDA": 43.3, "one-shot HSE06": 66.1, "HSE06": 66.5}, "energy_of_the_change_from_the_bare_film_eV": {"for": "each pair of charges", "r²SCAN+rVV10": -3.749, "r²SCAN": -3.722, "PBEsol": -3.39, "LDA": -3.42, "one-shot HSE06": -3.557, "HSE06": -3.547, "methods_agree_on_the_sign": "yes"}}, "r²SCAN+rVV10_stress": {"about": "The film's stress beyond its crystal's, as the mean of its two faces. It's positive where a face would shrink, and x is along the cell's first axis.", "surface_stress_N_per_m": {"xx": -0.09, "yy": 2.07, "xy": -1.09}}, "r²SCAN+rVV10_polarisation": {"the_crystal's_bound_charge_by_formal_charges": "0.87 e on each face of the cell (38 μC/cm²), positive on the bottom", "opposite_charge_of_the_moved_ions_e": 1, "cations'_mean_shift_against_the_anions_along_x_y_and_the_normal_A": {"in_the_crystal": [0.0, -0.211, -0.197], "in_the_film's_middle": [0.044, -0.234, -0.229]}, "about_that_shift": "The film's is only rough, and can be about 0.1 Å off. It's taken from the anions that are bonded to its middle cations, so it weighs them unevenly and takes in the next layers too."}, "levels_eV": {"the_top's_vacuum_over_the_bottom's": {"r²SCAN+rVV10": 0.94, "r²SCAN": 0.94, "PBEsol": 0.88, "LDA": 0.87, "HSE06": 0.96}, "about_the_edges": "Against the vacuum beside each face. The film's own edges are its last filled and first empty levels, wherever in the film they lie. The crystal's edges are those of the bulk, placed by the mean potential at the middle layers' cations, so they leave out surface states and confinement.", "the_film's_own_edges": {"r²SCAN+rVV10": {"top": {"ionisation_energy": 7.94, "electron_affinity": 3.69}, "bottom": {"ionisation_energy": 7.01, "electron_affinity": 2.75}, "gap": 4.26}, "one-shot HSE06": {"top": {"ionisation_energy": 8.69, "electron_affinity": 3.23}, "bottom": {"ionisation_energy": 7.76, "electron_affinity": 2.29}, "gap": 5.46}, "HSE06": {"top": {"ionisation_energy": 8.69, "electron_affinity": 3.33}, "bottom": {"ionisation_energy": 7.73, "electron_affinity": 2.37}, "gap": 5.36}}, "the_crystal's_edges": {"r²SCAN+rVV10": {"top": {"ionisation_energy": 8.14, "electron_affinity": 3.64}, "bottom": {"ionisation_energy": 7.21, "electron_affinity": 2.71}, "gap": 4.5}, "one-shot HSE06": {"top": {"ionisation_energy": 8.89, "electron_affinity": 3.17}, "bottom": {"ionisation_energy": 7.96, "electron_affinity": 2.24}, "gap": 5.72}, "HSE06": {"top": {"ionisation_energy": 8.9, "electron_affinity": 3.27}, "bottom": {"ionisation_energy": 7.94, "electron_affinity": 2.31}, "gap": 5.63}}, "change_in_the_crystal's_ionisation_energy_from_the_bare_film_as_the_faces'_mean": {"r²SCAN+rVV10": 1.29, "one-shot HSE06": 1.29, "HSE06": 1.33, "methods_agree_on_the_sign": "yes"}}, "r²SCAN+rVV10_structure": {"about": "Coordinations are Hoppe's effective ones, with their weighted bond lengths. An anion's charge is Bader's, with its hydrogens'. A face's anions are those down to 1.2 Å under its outer layer of cations.", "space_group_within_0.05_A": "P1", "its_cut_leaves_two_like_faces": false, "the_crystal": {"coordination": 6.8, "bond_A": 2.139, "bader_charge_e": 2.67, "anions": ["4 O on 3 cations at 2.11 Å, -1.33 e", "4 O on 4 cations at 2.18 Å, -1.34 e"]}, "layers_of_cations_from_the_top": {"coordination": [4.7, 6.7, 6.8, 5.1], "bond_A": [2.022, 2.147, 2.156, 2.053], "bader_charge_e": [2.61, 2.67, 2.66, 2.62]}, "spacings_between_them_A": [1.573, 1.972, 1.609], "their_changes_from_the_crystal's_percent": [-13.5, 8.4, -11.5], "each_face's_anions_and_any_foreign_ones_inside": {"top": ["1 F on 1 cation at 1.91 Å, -0.70 e", "1 O on 2 cations at 1.98 Å, -1.24 e", "3 O on 3 cations at 2.12 Å, -1.32 e"], "bottom": ["1 F on 1 cation at 1.94 Å, -0.73 e", "4 O on 3 cations at 2.14 Å, -1.30 e"]}, "cell_A": [[5.039, 0.0, 0.0], [0.0, 7.304, 0.0], [0.0, 0.0, 22.8]], "fractional_positions": {"F": "0.8179 0.2491 0.6934; 0.0913 0.0619 0.3066", "Hf": "0.7231 0.2701 0.6125; 0.2471 0.5102 0.5439; 0.7317 0.7538 0.4505; 0.2863 0.0253 0.3789", "O": "0.5459 0.5170 0.6112; 0.0622 0.6428 0.6107; 0.5456 0.0220 0.6073; 0.0726 0.2511 0.5738; 0.4421 0.7682 0.5282; 0.5193 0.2830 0.5267; 0.9293 0.8916 0.5257; 0.8937 0.5353 0.5001; 0.4256 0.5362 0.4532; 0.5551 0.0216 0.4511; 0.0762 0.1607 0.4485; 0.0632 0.8124 0.4078; 0.8928 0.4905 0.3878; 0.4519 0.2903 0.3719; 0.5131 0.7844 0.3661", "Zr": "0.7298 0.7654 0.5942; 0.2774 0.0379 0.5248; 0.7239 0.3038 0.4453; 0.2685 0.5552 0.3758"}}, "notes_on_the_results": {"doubts": ["The bare film that its change counts from is only metastable, 0.17 J/m² over one that has left the phase, in r²SCAN+rVV10.", "Its polar shift is only rough, and can be off by up to 40% of the crystal's. It's taken from its middle cations' bonded anions alone, as the film is too thin or too rearranged for their whole cages."]}, "run_times": ["a crystal's r²SCAN+rVV10 relaxation in VASP, with steps from PET-MAD, 5 runs (12 to 24 atoms): 246 to 776 s each on 16 vCPUs (AMD EPYC, Intel Xeon).", "a search of the faces with the learned potential PET-MAD, 5 runs (24 to 25 atoms): 111 to 335 s each on 16 vCPUs (AMD EPYC, Intel Xeon).", "a film's r²SCAN+rVV10 relaxation in VASP, with steps from PET-MAD, 6 runs (24 to 25 atoms): 309 to 699 s each on 8 vCPUs (AMD EPYC, Intel Xeon).", "relaxations with the learned potential PET-MAD, 4 runs (24 to 25 atoms): 27 to 47 s each on 8 vCPUs (AMD EPYC, Intel Xeon).", "a film's single points in VASP, in r²SCAN+rVV10, r²SCAN, PBEsol and the LDA, with Bader's charges by critic2, 2 runs (24 to 25 atoms): 334 to 464 s each on 8 vCPUs (AMD EPYC, Intel Xeon).", "a film's one-shot HSE06 single point in VASP, after one in r²SCAN+rVV10, 2 runs (24 to 25 atoms): 172 to 329 s each on 16 vCPUs (AMD EPYC, Intel Xeon).", "a film's HSE06 single point in VASP, after one in r²SCAN+rVV10, 2 runs (24 to 25 atoms): 1,622 to 2,084 s each on 16 vCPUs (AMD EPYC).", "a crystal's single points in VASP, in r²SCAN+rVV10, r²SCAN, PBEsol and the LDA, with Bader's charges by critic2 (12 atoms): 143 s on 8 vCPUs (Intel Xeon).", "a crystal's one-shot HSE06 single point in VASP, after one in r²SCAN+rVV10, 3 runs (12 atoms): 174 to 288 s each on 8 vCPUs (AMD EPYC).", "a crystal's HSE06 single point in VASP, after one in r²SCAN+rVV10, 3 runs (12 atoms): 929 to 1,161 s each on 32 vCPUs (AMD EPYC).", "a crystal's single points in VASP, in r²SCAN+rVV10, r²SCAN, PBEsol and the LDA, with Bader's charges by critic2, 2 runs (12 atoms): 169 to 322 s each on 16 vCPUs (AMD EPYC).", "a molecule's r²SCAN+rVV10 relaxation in VASP, and its single points in the other functionals, 2 runs (2 to 3 atoms): 457 to 496 s each on 16 vCPUs (AMD EPYC)."]}